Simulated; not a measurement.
{"formula": "Pb2BiInS5", "space_group": "Cmc2_1", "property": "orbital make-up of the electronic states", "method": {"name": "r²SCAN+rVV10, with Löwdin's projections of the states", "program": "our DFT code", "known_error": "In our tests on 61 crystals, our DFT code and VASP agreed within 0.05 eV on a centre and 1 point on a share nine times in ten, but another choice of orbitals often changes a share by 10 to 60% of itself, and typically moves a centre by 0.1 eV, or by 0.3 for an early metal's d and 0.7 for a metal's p."}, "notes": ["Our DFT code projects the states on free atoms' orbitals, made orthogonal by Löwdin's method, and our own script averages over energy, so counts and shares are approximate.", "A shell's centre is the mean energy of the middle 80% of its filled states, over all its element's atoms, and its marks are the means around their 10% and 90% points. Its count includes its share of the bonds, so a formally empty shell has one too.", "Energies are from the valence-band top, and states are counted down to −17 eV. A shell may have gaps between its marks, so its centre is a mean and needn't be a level. Weight in a distant band can pull a mark far out, and the centre too.", "The shares of the highest filled and the lowest empty state are means over any states that are degenerate with them. Those within 0.3 eV can differ, since a flatter band nearby can outweigh that state.", "The rest of the states lies in shells that aren't named, such as most elements' outer s, or in no orbital, as between the atoms.", "These states are calculated without spin–orbit coupling, which would split Bi 6p, In 5p and Pb 6p.", "The remaining notes are on the crystal's structure and ground state.", "Without spin–orbit coupling, the gap in r²SCAN+rVV10 of a compound of Pb, Bi or Po can be far wider than the real one, as it is in PbTe and Bi₂Te₃.", "With spin–orbit coupling a gap in r²SCAN+rVV10 is usually too narrow, so it needn't be nearer the real one than the gap without."], "structure": {"cell": {"a": 4.024, "b": 17.675, "c": 12.509}, "sites": [["Pb", "4a", 0, 0.1172, 0], ["Pb", "4a", 0, 0.1274, 0.3648], ["Bi", "4a", 0, 0.2132, 0.6541], ["In", "4a", 0, 0.4518, 0.2351], ["S", "4a", 0, 0.0433, 0.6199], ["S", "4a", 0, 0.2836, 1.0016], ["S", "4a", 0, 0.3184, 0.3112], ["S", "4a", 0, 0.3638, 0.6645], ["S", "4a", 0, 0.4841, 0.9055]], "relaxed_in": "r²SCAN+rVV10", "starting_structure": "a calculated one from the Alexandria database"}, "values": {"filled_shells": {"Pb 6s": {"electrons_per_atom": 1.9, "centre_eV": -7.0, "lower_mark_eV": -9.0, "upper_mark_eV": -1.6}, "Pb 6p": {"electrons_per_atom": 1.5, "centre_eV": null, "lower_mark_eV": null, "upper_mark_eV": -1.3}, "Bi 6s": {"electrons_per_atom": 2.0, "centre_eV": -9.81, "lower_mark_eV": -13.6, "upper_mark_eV": -2.0}, "Bi 6p": {"electrons_per_atom": 2.2, "centre_eV": null, "lower_mark_eV": null, "upper_mark_eV": -1.9}, "In 5s": {"electrons_per_atom": 1.0, "centre_eV": -6.56, "lower_mark_eV": -13.1, "upper_mark_eV": -3.8}, "In 5p": {"electrons_per_atom": 1.6, "centre_eV": null, "lower_mark_eV": null, "upper_mark_eV": -1.7}, "S 3p": {"electrons_per_atom": 4.7, "centre_eV": -2.27, "lower_mark_eV": -5.1, "upper_mark_eV": -0.8}}, "shares_within_0.3_eV_of_the_valence_band_top_percent": {"S 3p": 79, "Bi 6s": 9, "Pb 6s": 5, "Pb 6p": 2, "Bi 6p": 1, "In 5p": 1, "the rest": 2}, "shares_within_0.3_eV_of_the_conduction_band_bottom_percent": {"Pb 6p": 43, "Bi 6p": 24, "S 3p": 11, "In 5p": 1, "In 5s": 1, "Pb 6s": 1, "the rest": 19}, "shares_of_the_highest_filled_state_percent": {"S 3p": 80, "Bi 6s": 11, "Pb 6s": 4, "Pb 6p": 2, "Bi 6p": 1, "the rest": 1}, "shares_of_the_lowest_empty_state_percent": {"Bi 6p": 34, "Pb 6p": 33, "S 3p": 6, "In 5p": 3, "Pb 6s": 1, "the rest": 23}}, "ground_state": {"method": "r²SCAN+rVV10", "program": "our DFT code", "energy_above_hull_meV_per_atom": 18, "magnetic_order": "none"}, "notes_on_the_results": {"notes": ["Part of Pb 6p lies far down, among the s bands, which pull its lower mark down to −12.5 eV, and can pull its centre too, which comes out at −3.89 eV, so neither is given as a value.", "Part of Bi 6p lies far down, among the s bands, which pull its lower mark down to −12.2 eV, and can pull its centre too, which comes out at −4.39 eV, so neither is given as a value.", "Part of In 5p lies far down, among the s bands, which pull its lower mark down to −12.9 eV, and can pull its centre too, which comes out at −6.30 eV, so neither is given as a value."]}, "run_times": {"this_property": ["Our DFT code, r²SCAN+rVV10 single point with density of states (18 atoms, 147 k-points, 980-point k-mesh for the density of states): 4.0 min on 16 vCPUs (Intel Xeon)."]}}